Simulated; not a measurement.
{"series": "Hf on the Si site of amorphous SiO₂ in a stack of orthorhombic Hf₀.₅Zr₀.₅O₂(100) on amorphous SiO₂, by its depth at interface 2, orthorhombic Hf₀.₅Zr₀.₅O₂(100) over amorphous SiO₂", "what_changes": "its depth, and with it the local bonds and strain, and the potential of any built-in field, which in a glass is an accident of this small cell", "about": "These values are gathered from the members' own records, and the series may have further members that aren't given here. A pair of members is compared in the methods that have both. The methods disagree on it if two put it in opposite orders, each by more than any stated margin, and it's otherwise too close to tell if one is within that margin. Signs are counted likewise. A percentage is null where the mean size is within the margin. Agreement between methods doesn't show that they're right.", "quantities": [{"quantity": "the formation energy of charge 0, in eV, with atoms exchanged with their elements", "methods_and_checks": ["Plane-wave PAW DFT, with waves that fade out about a cutoff of 510 eV and end at 561, the one k-point (¼, ¼, ¼) and 0.01 eV of Gaussian smearing. The meta-GGA r²SCAN and the screened hybrid HSE06 each relaxed all the atoms, at a fixed lattice. Each cell is a periodic stack of 200 to 350 atoms or so, and a charge's images are corrected for in a model of layered dielectrics. Each charge has the lowest form that a search found near that site with the charge kept at the defect. Where a level lies outside the stack's gap, one of its charges is only metastable, and may lie several eV over a form that gives its carrier to the bands. A layer's band edges are calculated apart, in the same functional on a k-mesh, and lined up by the potential at its inner atoms. They are the bulk material's, and lack a thin layer's confinement, though a monolayer's are those of the lone sheet. A crystal's have r²SCAN's shift from spin–orbit coupling, which nothing else has, and a glass's lie in the tails of its bands. Against 10 measured levels of dangling bonds at Si and SiC under SiO₂, HSE06 was 0.58 eV off on average (28% of the gap). That failed our check, as it did no better between like cases than predicting no change. On Si its +1/0 levels were on average 0.31 eV too low (28%), and its 0/−1 levels 0.13 eV too high (12%). On SiC those of a C adatom over a second-layer C, which may not be the measured centre, were 2.01 eV too high (62%). Against 46 measured levels of main-group defects in bulk crystals, placed in the middle of such stacks' channels, HSE06 gave a value for 43, and was 0.13 eV off on average (7% of the gap). That missed our marks, but beat predicting no change between like cases. Against 24 measured levels of transition metals placed likewise, HSE06 was 0.18 eV off on average (13% of the gap). That passed our check. Against 9 measured levels in insulators, which are less surely assigned, HSE06 gave a value for 7, and was 0.54 eV off on average (8% of the insulator's calculated gap), mostly too low. That missed our marks, but beat predicting no change between like cases. Against 36 measured valence offsets at insulators, HSE06 was 0.73 eV off on average (36% of their size), mostly too low. That missed our marks, but beat predicting no change between like cases. HSE06's isotropic hyperfine couplings were a median of 22% from 9 measured ones. That missed our marks, but beat predicting no change between like cases."], "members": [{"member": "6.0 Å into the amorphous SiO₂ from interface 2, orthorhombic Hf₀.₅Zr₀.₅O₂(100) over amorphous SiO₂ (at Si173, which was bonded to four O)", "HSE06": -0.28, "HISS": -0.17, "r²SCAN": -0.37}, {"member": "2.1 Å into the amorphous SiO₂ from interface 2, orthorhombic Hf₀.₅Zr₀.₅O₂(100) over amorphous SiO₂ (at Si163, which was bonded to four O)", "note": "In HSE06 these atoms have left their sites in the clean stack, by up to 1.9 Å: in charge +4, O150 and Si153; in charge +3 and +2, O203; in charge +1 and 0, O131 and Si153. The energies and levels of such a charge include that rearrangement. In HSE06's charge +4 and +2 the stack's own anions have bonded to each other (O203–O230), which takes two holes. A level that makes such a bond may be the stack's own, and the search reaches it beside only some defects. A cell of twice the area moves HSE06's energy of charge +4 by -0.32 eV, so the values aren't converged to better than that. In a cell of twice the area, charge 0 relaxed to other bonds, which is part of its change there. In HSE06's charge +1 the atoms that have moved or rebonded reach nearly or right across the cell, so that form may need its own periodic images. ", "HSE06": -0.81, "HISS": -0.84, "r²SCAN": -0.97}, {"member": "1.2 Å into the amorphous SiO₂ from interface 2, orthorhombic Hf₀.₅Zr₀.₅O₂(100) over amorphous SiO₂ (at Si153, which was bonded to four O)", "note": "In HSE06's charge +2 and +1 the defect's rebonding has left Si171 short of a bond, about 4 Å away and 0.8 Å into the amorphous SiO₂ from interface 2, orthorhombic Hf₀.₅Zr₀.₅O₂(100) over amorphous SiO₂. A carrier on such an atom counts as staying at the defect, but the place given and the model of the images don't follow it there. In HSE06's charge +2 the stack's own anions have bonded to each other (O203–O216), which takes two holes. A level that makes such a bond may be the stack's own, and the search reaches it beside only some defects.", "HSE06": -1.73, "HISS": -1.72, "r²SCAN": -1.92}, {"member": "1.0 Å into the amorphous SiO₂ from interface 2, orthorhombic Hf₀.₅Zr₀.₅O₂(100) over amorphous SiO₂ (at Si171, which was bonded to five O)", "note": "In HSE06's charge +2 the stack's own anions have bonded to each other (O143–O150), which takes two holes. A level that makes such a bond may be the stack's own, and the search reaches it beside only some defects.", "HSE06": -1.84, "HISS": -1.87, "r²SCAN": -2.0}], "agreement": {"margin": 0.05, "all methods": {"on_each_member's_sign": {"agree": 4, "disagree": 0}, "on_each_pair's_order": {"agree": 6, "disagree": 0}}, "HISS against HSE06": {"on_each_member's_sign": {"agree": 4, "disagree": 0}, "on_each_pair's_order": {"agree": 6, "disagree": 0}, "mean_difference": 0.015, "mean_absolute_difference_as_percent_of_the_mean_size": 3.9, "mean_absolute_difference_in_changes_between_members_as_percent_of_their_mean_size": 8.2}, "r²SCAN against HSE06": {"on_each_member's_sign": {"agree": 4, "disagree": 0}, "on_each_pair's_order": {"agree": 6, "disagree": 0}, "mean_difference": -0.15, "mean_absolute_difference_as_percent_of_the_mean_size": 12.9, "mean_absolute_difference_in_changes_between_members_as_percent_of_their_mean_size": 5.4}}}, {"quantity": "the level +2/+1, in eV over the valence edge of orthorhombic Hf₀.₅Zr₀.₅O₂", "methods_and_checks": ["Plane-wave PAW DFT, with waves that fade out about a cutoff of 510 eV and end at 561, the one k-point (¼, ¼, ¼) and 0.01 eV of Gaussian smearing. The meta-GGA r²SCAN and the screened hybrid HSE06 each relaxed all the atoms, at a fixed lattice. Each cell is a periodic stack of 200 to 350 atoms or so, and a charge's images are corrected for in a model of layered dielectrics. Each charge has the lowest form that a search found near that site with the charge kept at the defect. Where a level lies outside the stack's gap, one of its charges is only metastable, and may lie several eV over a form that gives its carrier to the bands. A layer's band edges are calculated apart, in the same functional on a k-mesh, and lined up by the potential at its inner atoms. They are the bulk material's, and lack a thin layer's confinement, though a monolayer's are those of the lone sheet. A crystal's have r²SCAN's shift from spin–orbit coupling, which nothing else has, and a glass's lie in the tails of its bands. Against 10 measured levels of dangling bonds at Si and SiC under SiO₂, HSE06 was 0.58 eV off on average (28% of the gap). That failed our check, as it did no better between like cases than predicting no change. On Si its +1/0 levels were on average 0.31 eV too low (28%), and its 0/−1 levels 0.13 eV too high (12%). On SiC those of a C adatom over a second-layer C, which may not be the measured centre, were 2.01 eV too high (62%). Against 46 measured levels of main-group defects in bulk crystals, placed in the middle of such stacks' channels, HSE06 gave a value for 43, and was 0.13 eV off on average (7% of the gap). That missed our marks, but beat predicting no change between like cases. Against 24 measured levels of transition metals placed likewise, HSE06 was 0.18 eV off on average (13% of the gap). That passed our check. Against 9 measured levels in insulators, which are less surely assigned, HSE06 gave a value for 7, and was 0.54 eV off on average (8% of the insulator's calculated gap), mostly too low. That missed our marks, but beat predicting no change between like cases. Against 36 measured valence offsets at insulators, HSE06 was 0.73 eV off on average (36% of their size), mostly too low. That missed our marks, but beat predicting no change between like cases. HSE06's isotropic hyperfine couplings were a median of 22% from 9 measured ones. That missed our marks, but beat predicting no change between like cases."], "members": [{"member": "2.1 Å into the amorphous SiO₂ from interface 2, orthorhombic Hf₀.₅Zr₀.₅O₂(100) over amorphous SiO₂ (at Si163, which was bonded to four O)", "note": "In HSE06 these two charges are never the lowest together. In HSE06 these atoms have left their sites in the clean stack, by up to 1.9 Å: in charge +4, O150 and Si153; in charge +3 and +2, O203; in charge +1 and 0, O131 and Si153. The energies and levels of such a charge include that rearrangement. In HSE06's charge +4 and +2 the stack's own anions have bonded to each other (O203–O230), which takes two holes. A level that makes such a bond may be the stack's own, and the search reaches it beside only some defects. A cell of twice the area moves HSE06's energy of charge +4 by -0.32 eV, so the values aren't converged to better than that. In a cell of twice the area, charge 0 relaxed to other bonds, which is part of its change there. In HSE06's charge +1 the atoms that have moved or rebonded reach nearly or right across the cell, so that form may need its own periodic images. ", "HSE06": 1.68, "HISS": 2.07, "TASK": 1.26, "r²SCAN": 0.81}, {"member": "1.2 Å into the amorphous SiO₂ from interface 2, orthorhombic Hf₀.₅Zr₀.₅O₂(100) over amorphous SiO₂ (at Si153, which was bonded to four O)", "note": "In HSE06 these two charges are never the lowest together. In HSE06's charge +2 and +1 the defect's rebonding has left Si171 short of a bond, about 4 Å away and 0.8 Å into the amorphous SiO₂ from interface 2, orthorhombic Hf₀.₅Zr₀.₅O₂(100) over amorphous SiO₂. A carrier on such an atom counts as staying at the defect, but the place given and the model of the images don't follow it there. In HSE06's charge +2 the stack's own anions have bonded to each other (O203–O216), which takes two holes. A level that makes such a bond may be the stack's own, and the search reaches it beside only some defects.", "HSE06": 1.44, "HISS": 2.0, "TASK": 0.79, "r²SCAN": 0.46}, {"member": "1.0 Å into the amorphous SiO₂ from interface 2, orthorhombic Hf₀.₅Zr₀.₅O₂(100) over amorphous SiO₂ (at Si171, which was bonded to five O)", "note": "In HSE06 these two charges are never the lowest together. In HSE06's charge +2 the stack's own anions have bonded to each other (O143–O150), which takes two holes. A level that makes such a bond may be the stack's own, and the search reaches it beside only some defects.", "HSE06": 2.13, "HISS": 2.6, "TASK": 1.23, "r²SCAN": 1.19}], "agreement": {"margin": 0.05, "HISS against HSE06": {"on_each_member's_sign": {"agree": 3, "disagree": 0}, "on_each_pair's_order": {"agree": 3, "disagree": 0}, "mean_difference": 0.473, "mean_absolute_difference_as_percent_of_the_mean_size": 27.0, "mean_absolute_difference_in_changes_between_members_as_percent_of_their_mean_size": 24.6}, "TASK against HSE06": {"on_each_member's_sign": {"agree": 3, "disagree": 0}, "on_each_pair's_order": {"agree": 2, "disagree": 0, "too_close_to_tell": 1}, "mean_difference": -0.657, "mean_absolute_difference_as_percent_of_the_mean_size": 37.5, "mean_absolute_difference_in_changes_between_members_as_percent_of_their_mean_size": 69.6}, "r²SCAN against HSE06": {"on_each_member's_sign": {"agree": 3, "disagree": 0}, "on_each_pair's_order": {"agree": 3, "disagree": 0}, "mean_difference": -0.93, "mean_absolute_difference_as_percent_of_the_mean_size": 53.1, "mean_absolute_difference_in_changes_between_members_as_percent_of_their_mean_size": 15.9}}}, {"quantity": "the level +2/0, in eV over the valence edge of orthorhombic Hf₀.₅Zr₀.₅O₂", "methods_and_checks": ["Plane-wave PAW DFT, with waves that fade out about a cutoff of 510 eV and end at 561, the one k-point (¼, ¼, ¼) and 0.01 eV of Gaussian smearing. The meta-GGA r²SCAN and the screened hybrid HSE06 each relaxed all the atoms, at a fixed lattice. Each cell is a periodic stack of 200 to 350 atoms or so, and a charge's images are corrected for in a model of layered dielectrics. Each charge has the lowest form that a search found near that site with the charge kept at the defect. Where a level lies outside the stack's gap, one of its charges is only metastable, and may lie several eV over a form that gives its carrier to the bands. A layer's band edges are calculated apart, in the same functional on a k-mesh, and lined up by the potential at its inner atoms. They are the bulk material's, and lack a thin layer's confinement, though a monolayer's are those of the lone sheet. A crystal's have r²SCAN's shift from spin–orbit coupling, which nothing else has, and a glass's lie in the tails of its bands. Against 10 measured levels of dangling bonds at Si and SiC under SiO₂, HSE06 was 0.58 eV off on average (28% of the gap). That failed our check, as it did no better between like cases than predicting no change. On Si its +1/0 levels were on average 0.31 eV too low (28%), and its 0/−1 levels 0.13 eV too high (12%). On SiC those of a C adatom over a second-layer C, which may not be the measured centre, were 2.01 eV too high (62%). Against 46 measured levels of main-group defects in bulk crystals, placed in the middle of such stacks' channels, HSE06 gave a value for 43, and was 0.13 eV off on average (7% of the gap). That missed our marks, but beat predicting no change between like cases. Against 24 measured levels of transition metals placed likewise, HSE06 was 0.18 eV off on average (13% of the gap). That passed our check. Against 9 measured levels in insulators, which are less surely assigned, HSE06 gave a value for 7, and was 0.54 eV off on average (8% of the insulator's calculated gap), mostly too low. That missed our marks, but beat predicting no change between like cases. Against 36 measured valence offsets at insulators, HSE06 was 0.73 eV off on average (36% of their size), mostly too low. That missed our marks, but beat predicting no change between like cases. HSE06's isotropic hyperfine couplings were a median of 22% from 9 measured ones. That missed our marks, but beat predicting no change between like cases."], "members": [{"member": "2.1 Å into the amorphous SiO₂ from interface 2, orthorhombic Hf₀.₅Zr₀.₅O₂(100) over amorphous SiO₂ (at Si163, which was bonded to four O)", "note": "In HSE06 these atoms have left their sites in the clean stack, by up to 1.9 Å: in charge +4, O150 and Si153; in charge +3 and +2, O203; in charge +1 and 0, O131 and Si153. The energies and levels of such a charge include that rearrangement. In HSE06's charge +4 and +2 the stack's own anions have bonded to each other (O203–O230), which takes two holes. A level that makes such a bond may be the stack's own, and the search reaches it beside only some defects. A cell of twice the area moves HSE06's energy of charge +4 by -0.32 eV, so the values aren't converged to better than that. In a cell of twice the area, charge 0 relaxed to other bonds, which is part of its change there. In HSE06's charge +1 the atoms that have moved or rebonded reach nearly or right across the cell, so that form may need its own periodic images. ", "HSE06": 1.65, "HISS": 2.15, "TASK": 1.03, "r²SCAN": 0.85}, {"member": "1.2 Å into the amorphous SiO₂ from interface 2, orthorhombic Hf₀.₅Zr₀.₅O₂(100) over amorphous SiO₂ (at Si153, which was bonded to four O)", "note": "In HSE06's charge +2 and +1 the defect's rebonding has left Si171 short of a bond, about 4 Å away and 0.8 Å into the amorphous SiO₂ from interface 2, orthorhombic Hf₀.₅Zr₀.₅O₂(100) over amorphous SiO₂. A carrier on such an atom counts as staying at the defect, but the place given and the model of the images don't follow it there. In HSE06's charge +2 the stack's own anions have bonded to each other (O203–O216), which takes two holes. A level that makes such a bond may be the stack's own, and the search reaches it beside only some defects.", "HSE06": 1.14, "HISS": 1.66, "TASK": 0.47, "r²SCAN": 0.34}, {"member": "1.0 Å into the amorphous SiO₂ from interface 2, orthorhombic Hf₀.₅Zr₀.₅O₂(100) over amorphous SiO₂ (at Si171, which was bonded to five O)", "note": "In HSE06's charge +2 the stack's own anions have bonded to each other (O143–O150), which takes two holes. A level that makes such a bond may be the stack's own, and the search reaches it beside only some defects.", "HSE06": 1.7, "HISS": 2.25, "TASK": 0.91, "r²SCAN": 0.88}], "agreement": {"margin": 0.05, "HISS against HSE06": {"on_each_member's_sign": {"agree": 3, "disagree": 0}, "on_each_pair's_order": {"agree": 2, "disagree": 0, "too_close_to_tell": 1}, "mean_difference": 0.523, "mean_absolute_difference_as_percent_of_the_mean_size": 35.0, "mean_absolute_difference_in_changes_between_members_as_percent_of_their_mean_size": 8.9}, "TASK against HSE06": {"on_each_member's_sign": {"agree": 3, "disagree": 0}, "on_each_pair's_order": {"agree": 2, "disagree": 0, "too_close_to_tell": 1}, "mean_difference": -0.693, "mean_absolute_difference_as_percent_of_the_mean_size": 46.3, "mean_absolute_difference_in_changes_between_members_as_percent_of_their_mean_size": 30.4}, "r²SCAN against HSE06": {"on_each_member's_sign": {"agree": 3, "disagree": 0}, "on_each_pair's_order": {"agree": 2, "disagree": 0, "too_close_to_tell": 1}, "mean_difference": -0.807, "mean_absolute_difference_as_percent_of_the_mean_size": 53.9, "mean_absolute_difference_in_changes_between_members_as_percent_of_their_mean_size": 3.6}}}, {"quantity": "the level +1/0, in eV over the valence edge of orthorhombic Hf₀.₅Zr₀.₅O₂", "methods_and_checks": ["Plane-wave PAW DFT, with waves that fade out about a cutoff of 510 eV and end at 561, the one k-point (¼, ¼, ¼) and 0.01 eV of Gaussian smearing. The meta-GGA r²SCAN and the screened hybrid HSE06 each relaxed all the atoms, at a fixed lattice. Each cell is a periodic stack of 200 to 350 atoms or so, and a charge's images are corrected for in a model of layered dielectrics. Each charge has the lowest form that a search found near that site with the charge kept at the defect. Where a level lies outside the stack's gap, one of its charges is only metastable, and may lie several eV over a form that gives its carrier to the bands. A layer's band edges are calculated apart, in the same functional on a k-mesh, and lined up by the potential at its inner atoms. They are the bulk material's, and lack a thin layer's confinement, though a monolayer's are those of the lone sheet. A crystal's have r²SCAN's shift from spin–orbit coupling, which nothing else has, and a glass's lie in the tails of its bands. Against 10 measured levels of dangling bonds at Si and SiC under SiO₂, HSE06 was 0.58 eV off on average (28% of the gap). That failed our check, as it did no better between like cases than predicting no change. On Si its +1/0 levels were on average 0.31 eV too low (28%), and its 0/−1 levels 0.13 eV too high (12%). On SiC those of a C adatom over a second-layer C, which may not be the measured centre, were 2.01 eV too high (62%). Against 46 measured levels of main-group defects in bulk crystals, placed in the middle of such stacks' channels, HSE06 gave a value for 43, and was 0.13 eV off on average (7% of the gap). That missed our marks, but beat predicting no change between like cases. Against 24 measured levels of transition metals placed likewise, HSE06 was 0.18 eV off on average (13% of the gap). That passed our check. Against 9 measured levels in insulators, which are less surely assigned, HSE06 gave a value for 7, and was 0.54 eV off on average (8% of the insulator's calculated gap), mostly too low. That missed our marks, but beat predicting no change between like cases. Against 36 measured valence offsets at insulators, HSE06 was 0.73 eV off on average (36% of their size), mostly too low. That missed our marks, but beat predicting no change between like cases. HSE06's isotropic hyperfine couplings were a median of 22% from 9 measured ones. That missed our marks, but beat predicting no change between like cases."], "members": [{"member": "2.1 Å into the amorphous SiO₂ from interface 2, orthorhombic Hf₀.₅Zr₀.₅O₂(100) over amorphous SiO₂ (at Si163, which was bonded to four O)", "note": "In HSE06 these two charges are never the lowest together. In HSE06 these atoms have left their sites in the clean stack, by up to 1.9 Å: in charge +4, O150 and Si153; in charge +3 and +2, O203; in charge +1 and 0, O131 and Si153. The energies and levels of such a charge include that rearrangement. In HSE06's charge +4 and +2 the stack's own anions have bonded to each other (O203–O230), which takes two holes. A level that makes such a bond may be the stack's own, and the search reaches it beside only some defects. A cell of twice the area moves HSE06's energy of charge +4 by -0.32 eV, so the values aren't converged to better than that. In a cell of twice the area, charge 0 relaxed to other bonds, which is part of its change there. In HSE06's charge +1 the atoms that have moved or rebonded reach nearly or right across the cell, so that form may need its own periodic images. ", "HSE06": 1.61, "HISS": 2.23, "TASK": 0.79, "r²SCAN": 0.88}, {"member": "1.2 Å into the amorphous SiO₂ from interface 2, orthorhombic Hf₀.₅Zr₀.₅O₂(100) over amorphous SiO₂ (at Si153, which was bonded to four O)", "note": "In HSE06 these two charges are never the lowest together. In HSE06's charge +2 and +1 the defect's rebonding has left Si171 short of a bond, about 4 Å away and 0.8 Å into the amorphous SiO₂ from interface 2, orthorhombic Hf₀.₅Zr₀.₅O₂(100) over amorphous SiO₂. A carrier on such an atom counts as staying at the defect, but the place given and the model of the images don't follow it there. In HSE06's charge +2 the stack's own anions have bonded to each other (O203–O216), which takes two holes. A level that makes such a bond may be the stack's own, and the search reaches it beside only some defects.", "HSE06": 0.84, "HISS": 1.32, "TASK": 0.15, "r²SCAN": 0.23}, {"member": "1.0 Å into the amorphous SiO₂ from interface 2, orthorhombic Hf₀.₅Zr₀.₅O₂(100) over amorphous SiO₂ (at Si171, which was bonded to five O)", "note": "In HSE06 these two charges are never the lowest together. In HSE06's charge +2 the stack's own anions have bonded to each other (O143–O150), which takes two holes. A level that makes such a bond may be the stack's own, and the search reaches it beside only some defects.", "HSE06": 1.28, "HISS": 1.9, "TASK": 0.59, "r²SCAN": 0.57}], "agreement": {"margin": 0.05, "HISS against HSE06": {"on_each_member's_sign": {"agree": 3, "disagree": 0}, "on_each_pair's_order": {"agree": 3, "disagree": 0}, "mean_difference": 0.573, "mean_absolute_difference_as_percent_of_the_mean_size": 46.1, "mean_absolute_difference_in_changes_between_members_as_percent_of_their_mean_size": 18.2}, "TASK against HSE06": {"on_each_member's_sign": {"agree": 3, "disagree": 0}, "on_each_pair's_order": {"agree": 3, "disagree": 0}, "mean_difference": -0.733, "mean_absolute_difference_as_percent_of_the_mean_size": 59.0, "mean_absolute_difference_in_changes_between_members_as_percent_of_their_mean_size": 16.9}, "r²SCAN against HSE06": {"on_each_member's_sign": {"agree": 3, "disagree": 0}, "on_each_pair's_order": {"agree": 3, "disagree": 0}, "mean_difference": -0.683, "mean_absolute_difference_as_percent_of_the_mean_size": 55.0, "mean_absolute_difference_in_changes_between_members_as_percent_of_their_mean_size": 15.6}}}, {"quantity": "the formation energy of charge +2, in eV, with atoms exchanged with their elements and the Fermi level at the valence edge of orthorhombic Hf₀.₅Zr₀.₅O₂", "methods_and_checks": ["Plane-wave PAW DFT, with waves that fade out about a cutoff of 510 eV and end at 561, the one k-point (¼, ¼, ¼) and 0.01 eV of Gaussian smearing. The meta-GGA r²SCAN and the screened hybrid HSE06 each relaxed all the atoms, at a fixed lattice. Each cell is a periodic stack of 200 to 350 atoms or so, and a charge's images are corrected for in a model of layered dielectrics. Each charge has the lowest form that a search found near that site with the charge kept at the defect. Where a level lies outside the stack's gap, one of its charges is only metastable, and may lie several eV over a form that gives its carrier to the bands. A layer's band edges are calculated apart, in the same functional on a k-mesh, and lined up by the potential at its inner atoms. They are the bulk material's, and lack a thin layer's confinement, though a monolayer's are those of the lone sheet. A crystal's have r²SCAN's shift from spin–orbit coupling, which nothing else has, and a glass's lie in the tails of its bands. Against 10 measured levels of dangling bonds at Si and SiC under SiO₂, HSE06 was 0.58 eV off on average (28% of the gap). That failed our check, as it did no better between like cases than predicting no change. On Si its +1/0 levels were on average 0.31 eV too low (28%), and its 0/−1 levels 0.13 eV too high (12%). On SiC those of a C adatom over a second-layer C, which may not be the measured centre, were 2.01 eV too high (62%). Against 46 measured levels of main-group defects in bulk crystals, placed in the middle of such stacks' channels, HSE06 gave a value for 43, and was 0.13 eV off on average (7% of the gap). That missed our marks, but beat predicting no change between like cases. Against 24 measured levels of transition metals placed likewise, HSE06 was 0.18 eV off on average (13% of the gap). That passed our check. Against 9 measured levels in insulators, which are less surely assigned, HSE06 gave a value for 7, and was 0.54 eV off on average (8% of the insulator's calculated gap), mostly too low. That missed our marks, but beat predicting no change between like cases. Against 36 measured valence offsets at insulators, HSE06 was 0.73 eV off on average (36% of their size), mostly too low. That missed our marks, but beat predicting no change between like cases. HSE06's isotropic hyperfine couplings were a median of 22% from 9 measured ones. That missed our marks, but beat predicting no change between like cases."], "members": [{"member": "2.1 Å into the amorphous SiO₂ from interface 2, orthorhombic Hf₀.₅Zr₀.₅O₂(100) over amorphous SiO₂ (at Si163, which was bonded to four O)", "note": "In HSE06 these atoms have left their sites in the clean stack, by up to 1.9 Å: in charge +4, O150 and Si153; in charge +3 and +2, O203; in charge +1 and 0, O131 and Si153. The energies and levels of such a charge include that rearrangement. In HSE06's charge +4 and +2 the stack's own anions have bonded to each other (O203–O230), which takes two holes. A level that makes such a bond may be the stack's own, and the search reaches it beside only some defects. A cell of twice the area moves HSE06's energy of charge +4 by -0.32 eV, so the values aren't converged to better than that. In a cell of twice the area, charge 0 relaxed to other bonds, which is part of its change there. In HSE06's charge +1 the atoms that have moved or rebonded reach nearly or right across the cell, so that form may need its own periodic images. ", "HSE06": -4.1, "HISS": -5.14, "r²SCAN": -2.67}, {"member": "1.2 Å into the amorphous SiO₂ from interface 2, orthorhombic Hf₀.₅Zr₀.₅O₂(100) over amorphous SiO₂ (at Si153, which was bonded to four O)", "note": "In HSE06's charge +2 and +1 the defect's rebonding has left Si171 short of a bond, about 4 Å away and 0.8 Å into the amorphous SiO₂ from interface 2, orthorhombic Hf₀.₅Zr₀.₅O₂(100) over amorphous SiO₂. A carrier on such an atom counts as staying at the defect, but the place given and the model of the images don't follow it there. In HSE06's charge +2 the stack's own anions have bonded to each other (O203–O216), which takes two holes. A level that makes such a bond may be the stack's own, and the search reaches it beside only some defects.", "HSE06": -4.01, "HISS": -5.04, "r²SCAN": -2.6}, {"member": "1.0 Å into the amorphous SiO₂ from interface 2, orthorhombic Hf₀.₅Zr₀.₅O₂(100) over amorphous SiO₂ (at Si171, which was bonded to five O)", "note": "In HSE06's charge +2 the stack's own anions have bonded to each other (O143–O150), which takes two holes. A level that makes such a bond may be the stack's own, and the search reaches it beside only some defects.", "HSE06": -5.25, "HISS": -6.37, "r²SCAN": -3.76}], "agreement": {"margin": 0.05, "all methods": {"on_each_member's_sign": {"agree": 3, "disagree": 0}, "on_each_pair's_order": {"agree": 3, "disagree": 0}}, "HISS against HSE06": {"on_each_member's_sign": {"agree": 3, "disagree": 0}, "on_each_pair's_order": {"agree": 3, "disagree": 0}, "mean_difference": -1.06, "mean_absolute_difference_as_percent_of_the_mean_size": 23.9, "mean_absolute_difference_in_changes_between_members_as_percent_of_their_mean_size": 7.3}, "r²SCAN against HSE06": {"on_each_member's_sign": {"agree": 3, "disagree": 0}, "on_each_pair's_order": {"agree": 3, "disagree": 0}, "mean_difference": 1.44, "mean_absolute_difference_as_percent_of_the_mean_size": 32.4, "mean_absolute_difference_in_changes_between_members_as_percent_of_their_mean_size": 6.5}}}, {"quantity": "the formation energy of charge +1, in eV, with atoms exchanged with their elements and the Fermi level at the valence edge of orthorhombic Hf₀.₅Zr₀.₅O₂", "methods_and_checks": ["Plane-wave PAW DFT, with waves that fade out about a cutoff of 510 eV and end at 561, the one k-point (¼, ¼, ¼) and 0.01 eV of Gaussian smearing. The meta-GGA r²SCAN and the screened hybrid HSE06 each relaxed all the atoms, at a fixed lattice. Each cell is a periodic stack of 200 to 350 atoms or so, and a charge's images are corrected for in a model of layered dielectrics. Each charge has the lowest form that a search found near that site with the charge kept at the defect. Where a level lies outside the stack's gap, one of its charges is only metastable, and may lie several eV over a form that gives its carrier to the bands. A layer's band edges are calculated apart, in the same functional on a k-mesh, and lined up by the potential at its inner atoms. They are the bulk material's, and lack a thin layer's confinement, though a monolayer's are those of the lone sheet. A crystal's have r²SCAN's shift from spin–orbit coupling, which nothing else has, and a glass's lie in the tails of its bands. Against 10 measured levels of dangling bonds at Si and SiC under SiO₂, HSE06 was 0.58 eV off on average (28% of the gap). That failed our check, as it did no better between like cases than predicting no change. On Si its +1/0 levels were on average 0.31 eV too low (28%), and its 0/−1 levels 0.13 eV too high (12%). On SiC those of a C adatom over a second-layer C, which may not be the measured centre, were 2.01 eV too high (62%). Against 46 measured levels of main-group defects in bulk crystals, placed in the middle of such stacks' channels, HSE06 gave a value for 43, and was 0.13 eV off on average (7% of the gap). That missed our marks, but beat predicting no change between like cases. Against 24 measured levels of transition metals placed likewise, HSE06 was 0.18 eV off on average (13% of the gap). That passed our check. Against 9 measured levels in insulators, which are less surely assigned, HSE06 gave a value for 7, and was 0.54 eV off on average (8% of the insulator's calculated gap), mostly too low. That missed our marks, but beat predicting no change between like cases. Against 36 measured valence offsets at insulators, HSE06 was 0.73 eV off on average (36% of their size), mostly too low. That missed our marks, but beat predicting no change between like cases. HSE06's isotropic hyperfine couplings were a median of 22% from 9 measured ones. That missed our marks, but beat predicting no change between like cases."], "members": [{"member": "2.1 Å into the amorphous SiO₂ from interface 2, orthorhombic Hf₀.₅Zr₀.₅O₂(100) over amorphous SiO₂ (at Si163, which was bonded to four O)", "note": "In HSE06 these atoms have left their sites in the clean stack, by up to 1.9 Å: in charge +4, O150 and Si153; in charge +3 and +2, O203; in charge +1 and 0, O131 and Si153. The energies and levels of such a charge include that rearrangement. In HSE06's charge +4 and +2 the stack's own anions have bonded to each other (O203–O230), which takes two holes. A level that makes such a bond may be the stack's own, and the search reaches it beside only some defects. A cell of twice the area moves HSE06's energy of charge +4 by -0.32 eV, so the values aren't converged to better than that. In a cell of twice the area, charge 0 relaxed to other bonds, which is part of its change there. In HSE06's charge +1 the atoms that have moved or rebonded reach nearly or right across the cell, so that form may need its own periodic images. ", "HSE06": -2.42, "HISS": -3.07, "r²SCAN": -1.85}, {"member": "1.2 Å into the amorphous SiO₂ from interface 2, orthorhombic Hf₀.₅Zr₀.₅O₂(100) over amorphous SiO₂ (at Si153, which was bonded to four O)", "note": "In HSE06's charge +2 and +1 the defect's rebonding has left Si171 short of a bond, about 4 Å away and 0.8 Å into the amorphous SiO₂ from interface 2, orthorhombic Hf₀.₅Zr₀.₅O₂(100) over amorphous SiO₂. A carrier on such an atom counts as staying at the defect, but the place given and the model of the images don't follow it there. In HSE06's charge +2 the stack's own anions have bonded to each other (O203–O216), which takes two holes. A level that makes such a bond may be the stack's own, and the search reaches it beside only some defects.", "HSE06": -2.57, "HISS": -3.04, "r²SCAN": -2.15}, {"member": "1.0 Å into the amorphous SiO₂ from interface 2, orthorhombic Hf₀.₅Zr₀.₅O₂(100) over amorphous SiO₂ (at Si171, which was bonded to five O)", "note": "In HSE06's charge +2 the stack's own anions have bonded to each other (O143–O150), which takes two holes. A level that makes such a bond may be the stack's own, and the search reaches it beside only some defects.", "HSE06": -3.12, "HISS": -3.77, "r²SCAN": -2.57}], "agreement": {"margin": 0.05, "all methods": {"on_each_member's_sign": {"agree": 3, "disagree": 0}, "on_each_pair's_order": {"agree": 2, "disagree": 0, "too_close_to_tell": 1}}, "HISS against HSE06": {"on_each_member's_sign": {"agree": 3, "disagree": 0}, "on_each_pair's_order": {"agree": 2, "disagree": 0, "too_close_to_tell": 1}, "mean_difference": -0.59, "mean_absolute_difference_as_percent_of_the_mean_size": 21.8, "mean_absolute_difference_in_changes_between_members_as_percent_of_their_mean_size": 25.7}, "r²SCAN against HSE06": {"on_each_member's_sign": {"agree": 3, "disagree": 0}, "on_each_pair's_order": {"agree": 3, "disagree": 0}, "mean_difference": 0.513, "mean_absolute_difference_as_percent_of_the_mean_size": 19.0, "mean_absolute_difference_in_changes_between_members_as_percent_of_their_mean_size": 21.4}}}]}